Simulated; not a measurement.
{"formula": "BaTb2S4", "space_group": "Pnma", "property": "point defect", "of": {"defect": "interstitial Ba"}, "method": {"name": "r²SCAN+rVV10 supercell at one k-point, searched from several starting structures in PBEsol, corrected for its size, and set against HSE06's band edges", "program": "VASP 6.6.1, with our DFT code for the band edges and the permittivity, and pydefect 0.10.1 for the correction"}, "notes": ["Charges from +2 to 0 were calculated, in a supercell of 84 atoms whose images lie 12.1 Å apart. There, at one mean-value k-point, away from Γ, VASP relaxed seven defect structures with PBEsol, and then, with r²SCAN+rVV10, the best at each charge that the defect held. A relaxation stops, often at its first step in the second functional, once it is predicted to gain under 4 meV more in the first or 8 meV in the second, and that gain is counted. One that runs out of steps may have up to 50 meV left. The size correction (after Kumagai and Oba) uses a static permittivity of 13.7 to 15.5 by axis.", "Only its likeliest places were calculated, so a lower one may have been missed. Only the nearest neighbours are listed, so longer bonds may be left out. HSE06 often makes so wide a gap too narrow, by a few tenths of an eV or, in the widest, by over 2 eV, so levels may lie further from one edge or both than is given, and one just inside the true gap may be missed. The edges' error also passes into the formation energies of charged states, and of those with a shallow or localised carrier.", "The remaining notes are on the crystal's structure and ground state.", "Tb is calculated as trivalent, with its 4f electrons held in the core, so their moment and levels are left out. Its PAW file is pslibrary's, regenerated with an added f projector that was set by agreement with VASP.", "The gap in r²SCAN+rVV10 is usually too narrow, but the 4f levels that are left out, above all Pr's and Tb's, can really lie inside a wide gap, and make the real one narrower still."], "caution": "Some of these results are doubtful; see the notes after them.", "values": {"host_band_gap_eV": 2.58, "stable_charges": [2, 1, 0], "further_charges_may_be_stable": true, "transition_levels": [{"charges": "+2/+1", "above_valence_band_eV": 2.45, "below_conduction_band_eV": 0.13, "kind": "shallow donor"}, {"charges": "+1/0", "above_valence_band_eV": 2.55, "below_conduction_band_eV": 0.03, "kind": "shallow donor"}], "formation_energy_with_fermi_level_at_valence_band_top_eV": {"+2": -0.12, "+1": 2.33, "0": 4.88}, "formation_energy_with_fermi_level_in_mid_gap_eV": 2.46, "growth_for_these_energies": {"favours_the_defect": "most", "chemical_potentials_from_elements_at_0_K_eV": {"Ba": -1.62}, "in_equilibrium_with": ["solid BaS from the Materials Project", "solid TbS from the Materials Project"]}, "opposite_growth": {"chemical_potentials_from_elements_at_0_K_eV": {"Ba": -5.17}, "in_equilibrium_with": ["solid TbS₂ from the Materials Project"], "adds_to_formation_energy_eV": 3.55}}, "structure": {"cell": {"a": 12.22, "b": 4.044, "c": 14.525}, "sites": [["Ba", "4c", 0.2432, 0.25, 0.1614], ["Tb", "4c", 0.0697, 0.25, 0.392], ["Tb", "4c", 0.0781, 0.25, 0.8979], ["S", "4c", 0.0808, 0.25, 0.5781], ["S", "4c", 0.2916, 0.25, 0.8345], ["S", "4c", 0.3737, 0.25, 0.5229], ["S", "4c", 0.4791, 0.25, 0.2827]], "relaxed_in": "r²SCAN+rVV10", "starting_structure": "a calculated one from the Materials Project"}, "ground_state": {"method": "r²SCAN+rVV10", "program": "our DFT code", "energy_above_hull_meV_per_atom": 0, "magnetic_order_without_4f_moments": "none"}, "notes_on_the_results": {"notes": ["Aligned by the mean electrostatic potential, HSE06's valence-band top lies 0.36 eV below r²SCAN+rVV10's, and its conduction-band bottom 0.18 eV above r²SCAN+rVV10's, whose gap is 2.04 eV with the supercell's settings. The 4f electrons of Tb are held in the core, so any band edge, level or trapping that they would bring is left out. Unless it is said below, a deep level stays put while those edges move, so its depth changes by that edge's shift.", "The level (+2/+1) is shallow: no deeper state of its electron was found by a search that began in PBEsol, and a hydrogen-like model with a calculated band mass of 0.49 free-electron masses binds it by roughly 0.13 eV. The level (+1/0) is shallow: no deeper state of its electron was found by a search that began in PBEsol, and a hydrogen-like model with a calculated band mass of 0.49 free-electron masses binds it by roughly 0.032 eV.", "At a charge of +2, it has 5 S at 2.76 to 2.96 Å, 1 Ba at 3.17 Å and 2 Tb at 3.33 Å.", "From its element at 0 K, whatever else that would form, it costs 1.62 eV less.", "No run was made at a negative charge, since the search stops where PBEsol shows no level of the defect's own for more electrons, so such a state isn't ruled out.", "With the Fermi level less than 0.06 eV above the valence-band top its energy is below zero, so it would form until it had pushed the Fermi level back."], "on_the_method": {"known_error": "This sort of defect wasn't checked systematically, but donors' levels deeper than 0.1 eV were 0.4 eV from measured ones on average, and anion vacancies' 0.6 eV; formation energies were 0.5 eV off for Schottky and Frenkel pairs, nearly all in halides, and a like calculation of neutral oxygen vacancies was 0.8 eV off."}}, "run_times": {"this_property": ["Our DFT code, r²SCAN single point (28 atoms, 12 k-points): 29 s on 4 vCPUs (Intel Xeon).", "Our DFT code, r²SCAN single point (28 atoms, 81 k-points): 12 s on 16 vCPUs (Intel Xeon).", "Our DFT code, r²SCAN single point with band energies (28 atoms, 12 k-points, bands at 45 k-points): 22 s on 16 vCPUs (Intel Xeon).", "Our DFT code, r²SCAN single point with band energies, 2 runs (28 atoms, bands at 4 k-points): 35 s (24 k-points) and 40 s (12 k-points) on 4 vCPUs (Intel Xeon).", "Our DFT code, HSE06 single point (28 atoms, 12 k-points): 2.6 min on 32 vCPUs (Intel Xeon).", "Our DFT code, r²SCAN DFPT Γ-point phonons, permittivity and Born charges with their ground state (28 atoms, 24 k-points, 160-point k-mesh for the field's response in a reduced basis): 34 min on 16 vCPUs (Intel Xeon).", "pydefect, finite-size charge corrections, 8 runs: 2 to 4 s each on 4 vCPUs (AMD EPYC), summing to 22 s.", "Its runs, timed or not, include those on the perfect crystal, and any on an element, but not those behind its hull of competing phases."]}}